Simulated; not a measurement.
{"formula": "AgCl", "space_group": "Fm-3m", "property": "the gap in a hybrid that is tuned to an exact condition in this crystal", "method": {"name": "an optimally tuned hybrid, starting from the crystal as relaxed in r²SCAN", "program": "Our DFT code; Quantum ESPRESSO 7.5 and the patched development version 8.0dev_s227 for the tuning; Wannier90 4.0.3", "run_in": "an optimally tuned hybrid with spin–orbit coupling", "in_general": "It is a PBE-based variant of Wing et al.'s hybrid (arXiv:2012.03278). Exact exchange has a share 1/ε∞ at long range. At short range it is tuned until removing an electron from a valence Wannier function costs its level's depth. Elements beyond Ni bring spin–orbit coupling. On 16 simple solids' measured cells, ours missed measured gaps by 0.13 eV on average, 0.4 at worst, allowing for omitted zero-point motion. Quantum ESPRESSO gives the energies, Wannier90 the function, pydefect the images' term and our DFT code the bands. Our own scripts find the share and the function's level and spread, and take spin–orbit coupling and off-mesh edges from a simpler hybrid.", "caveats": ["With r²SCAN's permittivity in place of a hybrid's, this version's gaps lay 0.1 eV under the published method's on average in 16 solids, and 0.3 eV under at most."]}, "notes": ["The crystal as relaxed in r²SCAN was calculated, with no atom moved, in a hybrid based on PBE whose share of exact exchange changes smoothly with the distance between electrons, from one value to another, and is half-way at 1.3 Å. That distance, set by a range parameter of 0.2 per bohr, is held fixed. Quantum ESPRESSO and Wannier90 tuned the share, and our DFT code gave the bands."], "caution": "Some of these results are doubtful; see the notes after them.", "values": {"band_gap_by_the_optimally_tuned_hybrid_in_eV": 3.67, "excess_of_the_least_direct_gap_over_the_band_gap_by_the_optimally_tuned_hybrid_in_eV": 2.11, "tuned_share_of_exact_exchange_at_short_range_in_%": 40.3, "spread_of_the_Wannier_function_that_it's_tuned_on_in_Å²": 0.74}, "structure": {"cell": {"a": 5.545}, "sites": [["Ag", "4a", 0, 0, 0], ["Cl", "4b", 0.5, 0.5, 0.5]], "relaxed_in": "r²SCAN", "starting_structure": "a measured one from the Crystallography Open Database"}, "notes_on_the_results": {"notes": ["At long range the share is 22.1%, the inverse of the electronic permittivity, which by perturbation theory in r²SCAN is 4.52.", "The share at short range was tuned on a Wannier function of the topmost isolated valence bands (8 per formula unit). Of the functions nearest to Ag, which make up 44% of the levels near the valence top, it had the highest mean level in a first trial. Its centre is at Ag, and its spread is 0.74 Å². The functions nearest to Cl make up 56%, and tuning on one of them could move the gap by a few tenths of an eV or more.", "In exact theory, taking an electron out of the highest filled level costs just that level's depth. A solid's bands are too spread out to show whether a hybrid obeys this, so it is asked of the function. In a cell of 32 atoms, with 0.52 eV added for the hole's periodic images, taking the electron out cost 0.57 eV more than the depth at a share of 29%, and 0.02 eV more than the depth at a share of 40%. A straight line through those gives the tuned share, 40.3%. An error of a tenth in the images' term would move that by 1.0 points.", "Band gap in the tuned hybrid, with spin–orbit coupling: 3.67 eV, indirect, from L to Γ. The least direct gap is 5.77 eV, at a point near k = (0.11, 0.11, 0). Without the coupling the band gap is 3.70 eV. Here k is in the reciprocal axes of the conventional cell."]}, "run_times": {"this_calculation": ["Our DFT code, r²SCAN DFPT permittivity and Born charges with their ground state (2 atoms, 6×6×6 k-mesh, 6×6×6 k-mesh for the field's response in a reduced basis): 11 s on 4 vCPUs (AMD EPYC 9R45).", "pydefect, image-charge correction: 1 s on 4 vCPUs (AMD EPYC).", "Our DFT code, PBE-based global hybrid single point with band energies (2 atoms, 7×7×7 k-mesh, bands at 2 k-points): 24 s on 16 vCPUs (Intel Xeon).", "Our DFT code, range-separated hybrid single point (2 atoms, 7×7×7 k-mesh): 4 s on 16 vCPUs (Intel Xeon).", "Our DFT code, r²SCAN+SOC single point with band energies (2 atoms, 5×5×5 k-mesh, with a search for the band edges over many further k-points): 4 s on 4 vCPUs (AMD EPYC 9R45).", "Our DFT code, PBE-based global hybrid+SOC single point with band energies (2 atoms, 7×7×7 k-mesh, bands at 2 k-points): 20 s on 16 vCPUs (Intel Xeon)."]}}